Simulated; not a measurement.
{"material": "PdCoO₂ on Ge(111)", "family": "metallic compounds on silicon and germanium", "design": {"semiconductor": "Ge", "face": "(111)", "contact": "PdCoO2"}, "name": "PdCoO₂ on Ge(111)", "semiconductor": "Ge", "semiconductor_face": "(111)", "contact": "PdCoO2", "contact_structure": "delafossite", "contact_space_group": "R-3m", "spin": "none, so any magnetic order is left out", "terminating_element": null, "segregated_element": null, "method": "Periodic cells of alternating semiconductor and contact, each with two interfaces and its own orientation of the contact, which takes the strain. The learned potential PET-MAD chose each cell's endings and arrangement. Our DFT code then relaxed all but the semiconductor's middle in r²SCAN (PAW, 480 eV). A barrier joins r²SCAN's Fermi level to the bulk's HSE06 band edges through the electrostatic potential in that middle, with spin–orbit coupling in the valence edge. It and the interface energy are means of the cell's two interfaces. The interface energy is against the bulk semiconductor and the strained contact, whose strain energy is the learned potential's, at the chemical potentials given, which are in the middle of any range that is left free, and against the pure element for any added atoms. That with no reservoir has each cell at the potentials that favour it least, of those that the two crystals allow. A relaxation has settled once its forces are under 0.12 eV/Å and the next step promises under 0.03 eV, or once they are under 0.35 eV/Å and two steps have gained under 0.03 eV.", "check_against_measurements": {"summary": "This method failed its comparison with measurements on such contacts. Against published barriers of 12 compound contacts on Si and Ge, half of them sputtered nitrides and most with one reading, it was 0.30 eV off (root mean square). The difference between two contacts was 0.36 eV off, which is worse than the 0.26 eV of predicting none, and had the right sign in only 7 of 18 pairs that differ by 0.2 eV or more. Three of the nitrides, including the worst miss, had an amorphous layer at the interface, which the calculation lacks, but it fails without them too. SiGe and interface energies are unchecked. So these values are this method's, and aren't known to be a real contact's.", "properties": {}}, "known_limit": "In the comparison with measurements, six of the seven contacts on Ge whose electron barriers were calculated under 0.35 eV measure 0.49 to 0.60 eV. So a low calculated electron barrier on Ge, or a high one for holes, is probably not a real contact's.", "notes": ["every interface is clean and at 0 K; the search lets the outer 3 to 4 Å of each crystal mix, which for a reactive metal can take up most or all of the contact, as that may be only 11 Å thick", "the search is short and can miss the lowest arrangement, and the barriers have no image lowering or band bending", "the k-mesh is shifted to leave out the zone's centre, so states at a band's very edge aren't sampled; a negative barrier means that the Fermi level lies in the band, and its size is rough", "VASP supplied the band edges' small steps from the k-mesh to the true extrema, and the spin–orbit shift"], "caution": "Some of these results are doubtful; see the notes after them.", "electron_barrier_eV": 0.65, "hole_barrier_eV": -0.0, "hse06_band_gap_eV": 0.65, "interface_energy_J_per_m2": -1.86, "interface_energy_with_no_reservoir_J_per_m2": 0.49, "values_are": "means over the cells", "cells_without_a_result": 0, "barrier_standard_error_eV": 0.1, "barrier_standard_error_is": "from the 0.14 eV by which such a contact's cells usually scatter", "chemical_potentials_against_the_elements_eV": {"Ge": 0.0, "Pd": -1.44, "Co": -1.44, "O": -0.72}, "cells": [{"contact_face": "(0001)", "contact_strains_percent": [4.2, 4.2], "area_angstrom2": 97.6, "formula": "Co39Ge111O82Pd26", "electron_barrier_eV": 0.61, "hole_barrier_eV": 0.05, "interface_energy_J_per_m2": -1.45, "rough_electron_barriers_at_the_semiconductors_upper_and_lower_faces_from_the_field_in_its_middle_eV": [0.53, 0.68], "k_mesh": [4, 4, 1], "largest_force_eV_per_angstrom": 0.101, "relaxation_settled": true, "thickest_mixed_layer_angstrom": 0.8, "contact_atoms": 147, "contact_atoms_over_3.6_angstrom_from_the_semiconductors": 93, "structure_from_the_learned_potential": {"lattice_angstrom": [[-2.007, 10.427, 0.0], [-8.027, -6.951, 0.0], [-1.589, -2.673, 40.944]], "species": ["O", "O", "O", "O", "O", "O", "O", "O", "O", "O", "O", "O", "O", "Co", "Co", "Co", "Co", "Co", "Co", "Co", "Co", "Co", "Co", "Co", "Co", "Co", "O", "O", "O", "O", "O", "O", "O", "O", "O", "O", "O", "O", "O", "Ge", "Ge", "Ge", "Ge", "Ge", "Ge", "Ge", "Ge", "Ge", "O", "O", "Ge", "Ge", "Ge", "Ge", "Ge", "Ge", "Ge", "Ge", "Ge", "Ge", "Ge", "Ge", "Ge", "Ge", "Ge", "Ge", "Ge", "Ge", "Ge", "Ge", "Ge", "Ge", "Ge", "Ge", "Ge", "Ge", "Ge", "Ge", "Ge", "Ge", "Ge", "Ge", "Ge", "Ge", "Ge", "Ge", "Ge", "Ge", "Ge", "Ge", "Ge", "Ge", "Ge", "Ge", "Ge", "Ge", "Ge", "Ge", "Ge", "Ge", "Ge", "Ge", "Ge", "Ge", "Ge", "Ge", "Ge", "Ge", "Ge", "Ge", "Ge", "Ge", "Ge", "Ge", "Ge", "Ge", "Ge", "Ge", "Ge", "Ge", "Ge", "Ge", "Ge", "Ge", "Ge", "Ge", "Ge", "Ge", "Ge", "Ge", "Ge", "Ge", "Ge", "Ge", "Ge", "Ge", "Ge", "Ge", "Ge", "Ge", "Ge", "Ge", "Ge", "Ge", "Ge", "O", "O", "Ge", "Ge", "Ge", "Ge", "Ge", "Ge", "Ge", "O", "O", "O", "O", "O", "O", "O", "O", "O", "O", "O", "O", "O", "Co", "Co", "Co", "Co", "Co", "Co", "Co", "Co", "Co", "Co", "Co", "Co", "Co", "O", "O", "O", "O", "O", "O", "O", "O", "O", "O", "O", "O", "O", "Pd", "Pd", "Pd", "Pd", "Pd", "Pd", "Pd", "Pd", "Pd", "Pd", "Pd", "Pd", "Pd", "O", "O", "O", "O", "O", "O", "O", "O", "O", "O", "O", "O", "O", "Co", "Co", "Co", "Co", "Co", "Co", "Co", "Co", "Co", "Co", "Co", "Co", "Co", "O", "O", "O", "O", "O", "O", "O", "O", "O", "O", "O", "O", "O", "Pd", "Pd", "Pd", "Pd", "Pd", "Pd", "Pd", "Pd", "Pd", "Pd", "Pd", "Pd", "Pd"], "cartesian_positions_angstrom": [[-3.727, 6.573, -15.568], [-2.47, 3.841, -15.562], [-8.749, -0.626, -15.49], [-2.961, -1.211, -15.472], [-4.67, -3.603, -15.464], [-5.423, 4.145, -15.462], [-4.185, 1.43, -15.447], [-7.57, -3.321, -15.446], [-1.229, 1.16, -15.436], [-1.975, 8.973, -15.437], [-5.906, -0.916, -15.402], [-8.334, 4.41, -15.377], [-7.074, 1.762, -15.378], [-2.313, 5.584, -14.74], [-3.973, 3.16, -14.616], [-5.23, 5.874, -14.613], [-3.572, 8.204, -14.606], [-1.132, 2.902, -14.593], [-4.488, -1.932, -14.546], [-2.797, 0.478, -14.54], [-6.187, -4.28, -14.518], [-8.652, 1.008, -14.518], [-6.912, 3.455, -14.491], [-7.878, -6.739, -14.494], [-7.441, -1.644, -14.502], [-5.707, 0.741, -14.474], [-3.788, 4.885, -13.723], [-5.085, 7.519, -13.701], [-2.194, 7.189, -13.693], [-2.633, 2.191, -13.683], [-1.048, 4.609, -13.678], [-6.056, -2.626, -13.572], [-4.334, -0.282, -13.551], [-5.417, 2.47, -13.553], [-1.466, -0.592, -13.555], [-7.79, -4.971, -13.544], [-6.714, 5.264, -13.534], [-8.462, 2.716, -13.513], [-7.295, 0.024, -13.454], [-2.44, 5.399, -12.204], [-4.773, 2.481, -11.792], [-1.936, -1.016, -11.771], [-6.352, 5.954, -11.764], [-8.078, -4.503, -11.747], [-8.308, 2.508, -11.662], [-4.421, -0.682, -11.567], [-6.107, -2.798, -11.417], [-7.636, 0.134, -11.468], [-5.414, 0.84, -11.376], [-9.038, -0.937, -11.328], [-4.116, 6.954, -11.209], [-2.398, 3.156, -11.203], [-6.46, 3.799, -10.736], [-0.138, 0.2, -10.733], [-7.881, -0.003, -8.79], [-5.992, -3.409, -8.769], [-3.981, -0.083, -8.811], [-4.015, 6.96, -8.695], [-2.052, 3.436, -8.702], [-6.058, 3.474, -8.399], [-0.014, 0.009, -8.364], [-8.023, -2.312, -7.872], [-1.932, 8.032, -7.837], [-3.995, 4.66, -7.795], [-4.004, -2.31, -7.782], [-5.928, 1.086, -7.789], [-2.094, 1.139, -7.763], [-8.039, 4.742, -7.737], [-8.027, -2.317, -5.325], [-2.007, 8.11, -5.325], [-6.02, 1.158, -5.325], [-8.027, 4.634, -5.325], [-2.007, 1.158, -5.325], [-4.013, 4.634, -5.325], [-4.013, -2.317, -5.325], [-6.02, -1.158, -4.506], [-8.027, 2.317, -4.506], [-4.013, 2.317, -4.506], [-6.02, 5.793, -4.506], [-8.027, -4.634, -4.506], [-2.007, 5.793, -4.506], [-2.007, -1.158, -4.506], [-6.02, -1.158, -2.048], [-8.027, 2.317, -2.048], [-4.013, 2.317, -2.048], [-6.02, 5.793, -2.048], [-8.027, -4.634, -2.048], [-2.007, 5.793, -2.048], [-2.007, -1.158, -2.048], [-4.013, 0.0, -1.229], [-6.02, 3.476, -1.229], [-2.007, 3.476, -1.229], [-4.013, 6.951, -1.229], [-6.02, -3.476, -1.229], [-8.027, 0.0, -1.229], [-2.007, 10.427, -1.229], [-4.013, 0.0, 1.229], [-6.02, 3.476, 1.229], [-2.007, 3.476, 1.229], [-4.013, 6.951, 1.229], [-6.02, -3.476, 1.229], [-8.027, 0.0, 1.229], [0.0, 0.0, 1.229], [-2.007, 1.158, 2.048], [-4.013, 4.634, 2.048], [-8.027, -2.317, 2.048], [-2.007, 8.11, 2.048], [-4.013, -2.317, 2.048], [-6.02, 1.158, 2.048], [-8.027, 4.634, 2.048], [-2.007, 1.158, 4.506], [-4.013, 4.634, 4.506], [-8.027, -2.317, 4.506], [-2.007, 8.11, 4.506], [-4.013, -2.317, 4.506], [-6.02, 1.158, 4.506], [-8.027, 4.634, 4.506], [-8.027, -4.634, 5.325], [-2.007, 5.793, 5.325], [-6.02, -1.158, 5.325], [-8.027, 2.317, 5.325], [-2.007, -1.158, 5.325], [-4.013, 2.317, 5.325], [-6.02, 5.793, 5.325], [-4.061, 2.349, 7.758], [-1.956, 5.812, 7.759], [-8.119, 2.28, 7.776], [-6.056, 5.801, 7.805], [-2.008, -1.124, 7.809], [-7.981, -4.673, 7.811], [-6.027, -1.177, 7.821], [-1.993, 3.472, 8.485], [-6.131, 3.451, 8.504], [-3.985, 6.939, 8.522], [-4.038, 0.062, 8.575], [-8.003, -0.004, 8.716], [-6.014, -3.477, 8.784], [-2.031, 10.411, 8.798], [-1.762, 3.409, 10.879], [-3.58, 6.863, 10.898], [-6.488, 3.397, 10.909], [-3.967, 0.311, 11.012], [-7.851, 0.018, 11.233], [-5.951, -3.494, 11.343], [-2.068, 10.37, 11.369], [-5.202, 4.538, 11.37], [-3.389, -1.309, 11.386], [-3.526, 4.695, 11.845], [-8.012, -2.315, 11.952], [-3.612, -2.948, 11.962], [-2.009, 1.318, 11.971], [-5.92, 1.324, 12.006], [-1.851, 8.002, 12.055], [-8.17, 4.696, 12.255], [-3.7, 4.615, 13.678], [-8.682, -2.546, 13.721], [-5.508, 2.025, 13.73], [-2.435, 1.827, 13.733], [-2.029, 7.154, 13.763], [-5.112, 7.322, 13.763], [-6.867, 4.847, 13.785], [-7.516, -5.308, 13.888], [-5.913, -2.883, 13.908], [-4.227, -0.487, 13.898], [-7.13, -0.189, 13.912], [-1.264, -0.742, 13.926], [-8.397, 2.464, 13.955], [-5.315, 3.865, 14.672], [-2.333, 3.626, 14.688], [-3.612, 6.308, 14.703], [-4.062, 1.156, 14.75], [-8.647, -0.884, 14.772], [-2.842, -1.433, 14.784], [-4.579, -3.865, 14.785], [-7.413, -3.591, 14.801], [-5.747, -1.188, 14.801], [-1.097, 0.918, 14.815], [-7.014, 1.46, 14.83], [-1.912, 8.735, 14.865], [-8.235, 4.123, 14.905], [-3.885, 2.933, 15.568], [-2.227, 5.318, 15.596], [-5.13, 5.535, 15.592], [-0.987, 2.672, 15.654], [-3.48, 7.943, 15.682], [-2.666, 0.241, 15.693], [-6.773, 3.17, 15.692], [-7.322, -1.891, 15.704], [-4.37, -2.195, 15.703], [-5.571, 0.505, 15.705], [-8.538, 0.757, 15.739], [-6.068, -4.563, 15.744], [-9.79, 3.442, 15.78], [-2.67, 0.221, 17.684], [-3.887, 2.921, 17.601], [-5.577, 0.491, 17.689], [-7.318, -1.896, 17.697], [-0.984, 2.662, 17.661], [-5.131, 5.555, 17.622], [-6.798, 3.171, 17.681], [-8.531, 0.751, 17.719], [-2.217, 5.315, 17.629], [-4.372, -2.195, 17.69], [-6.074, -4.557, 17.718], [-9.79, 3.436, 17.745], [-3.463, 7.948, 17.681], [-2.662, 0.215, 19.671], [-3.898, 2.901, 19.608], [-5.608, 0.481, 19.673], [-7.302, -1.906, 19.691], [-0.965, 2.641, 19.663], [-5.142, 5.582, 19.629], [-6.853, 3.166, 19.667], [-8.537, 0.763, 19.706], [-2.196, 5.32, 19.643], [-4.371, -2.185, 19.682], [-6.079, -4.577, 19.696], [-9.775, 3.434, 19.72], [-3.436, 7.98, 19.681], [-1.283, -0.758, 20.609], [-2.516, 1.923, 20.557], [-4.213, -0.492, 20.583], [-5.915, -2.891, 20.602], [-7.616, -5.293, 20.604], [-3.749, 4.596, 20.539], [-5.448, 2.187, 20.551], [-7.147, -0.219, 20.605], [-8.847, -2.62, 20.586], [-4.985, 7.262, 20.58], [-6.685, 4.863, 20.567], [-8.383, 2.454, 20.609], [-2.054, 6.998, 20.601], [-1.9, 8.688, 21.54], [-1.14, 0.948, 21.507], [-2.827, -1.478, 21.509], [-4.517, -3.88, 21.491], [-8.222, 4.155, 21.505], [-2.372, 3.617, 21.466], [-4.056, 1.215, 21.449], [-5.752, -1.199, 21.51], [-7.465, -3.598, 21.523], [-3.598, 6.273, 21.492], [-5.283, 3.882, 21.436], [-6.978, 1.481, 21.499], [-8.693, -0.933, 21.529], [-4.056, 1.176, 23.419], [-5.307, 3.896, 23.411], [-7.003, 1.47, 23.488], [-8.674, -0.919, 23.535], [-2.334, 3.641, 23.458], [-4.539, -3.884, 23.479], [-8.252, 4.154, 23.486], [-1.9, 8.683, 23.541], [-3.576, 6.29, 23.495], [-5.764, -1.232, 23.497], [-7.48, -3.589, 23.523], [-1.129, 0.955, 23.497], [-2.82, -1.504, 23.502]]}, "structure_relaxed_in_r2scan": {"lattice_angstrom": [[-2.007, 10.427, 0.0], [-8.027, -6.951, 0.0], [-1.649, -2.765, 40.932]], "species": ["O", "O", "O", "O", "O", "O", "O", "O", "O", "O", "O", "O", "O", "Co", "Co", "Co", "Co", "Co", "Co", "Co", "Co", "Co", "Co", "Co", "Co", "Co", "O", "O", "O", "O", "O", "O", "O", "O", "O", "O", "O", "O", "O", "Ge", "Ge", "Ge", "Ge", "Ge", "Ge", "Ge", "Ge", "Ge", "O", "O", "Ge", "Ge", "Ge", "Ge", "Ge", "Ge", "Ge", "Ge", "Ge", "Ge", "Ge", "Ge", "Ge", "Ge", "Ge", "Ge", "Ge", "Ge", "Ge", "Ge", "Ge", "Ge", "Ge", "Ge", "Ge", "Ge", "Ge", "Ge", "Ge", "Ge", "Ge", "Ge", "Ge", "Ge", "Ge", "Ge", "Ge", "Ge", "Ge", "Ge", "Ge", "Ge", "Ge", "Ge", "Ge", "Ge", "Ge", "Ge", "Ge", "Ge", "Ge", "Ge", "Ge", "Ge", "Ge", "Ge", "Ge", "Ge", "Ge", "Ge", "Ge", "Ge", "Ge", "Ge", "Ge", "Ge", "Ge", "Ge", "Ge", "Ge", "Ge", "Ge", "Ge", "Ge", "Ge", "Ge", "Ge", "Ge", "Ge", "Ge", "Ge", "Ge", "Ge", "Ge", "Ge", "Ge", "Ge", "Ge", "Ge", "Ge", "Ge", "Ge", "Ge", "Ge", "Ge", "O", "O", "Ge", "Ge", "Ge", "Ge", "Ge", "Ge", "Ge", "O", "O", "O", "O", "O", "O", "O", "O", "O", "O", "O", "O", "O", "Co", "Co", "Co", "Co", "Co", "Co", "Co", "Co", "Co", "Co", "Co", "Co", "Co", "O", "O", "O", "O", "O", "O", "O", "O", "O", "O", "O", "O", "O", "Pd", "Pd", "Pd", "Pd", "Pd", "Pd", "Pd", "Pd", "Pd", "Pd", "Pd", "Pd", "Pd", "O", "O", "O", "O", "O", "O", "O", "O", "O", "O", "O", "O", "O", "Co", "Co", "Co", "Co", "Co", "Co", "Co", "Co", "Co", "Co", "Co", "Co", "Co", "O", "O", "O", "O", "O", "O", "O", "O", "O", "O", "O", "O", "O", "Pd", "Pd", "Pd", "Pd", "Pd", "Pd", "Pd", "Pd", "Pd", "Pd", "Pd", "Pd", "Pd"], "cartesian_positions_angstrom": [[-3.674, 6.662, -15.606], [-2.423, 3.931, -15.595], [-8.702, -0.536, -15.529], [-2.904, -1.121, -15.53], [-4.614, -3.522, -15.493], [-5.369, 4.229, -15.482], [-4.132, 1.529, -15.511], [-7.512, -3.226, -15.468], [-1.154, 1.258, -15.475], [-1.925, 9.079, -15.477], [-5.864, -0.834, -15.454], [-8.277, 4.501, -15.402], [-7.031, 1.863, -15.419], [-2.27, 5.684, -14.767], [-3.915, 3.246, -14.646], [-5.172, 5.965, -14.645], [-3.522, 8.3, -14.656], [-1.083, 2.986, -14.627], [-4.438, -1.82, -14.59], [-2.766, 0.56, -14.604], [-6.122, -4.168, -14.534], [-8.606, 1.103, -14.566], [-6.861, 3.538, -14.514], [-7.825, -6.637, -14.519], [-7.372, -1.552, -14.532], [-5.631, 0.817, -14.539], [-3.719, 4.962, -13.744], [-5.033, 7.628, -13.74], [-2.128, 7.296, -13.735], [-2.581, 2.272, -13.721], [-1.033, 4.704, -13.702], [-5.984, -2.525, -13.615], [-4.259, -0.155, -13.681], [-5.356, 2.502, -13.575], [-1.46, -0.514, -13.582], [-7.73, -4.879, -13.562], [-6.644, 5.338, -13.552], [-8.42, 2.819, -13.558], [-7.241, 0.123, -13.499], [-2.253, 5.332, -12.203], [-4.764, 2.376, -11.812], [-2.033, -1.036, -11.853], [-6.162, 5.912, -11.797], [-7.989, -4.475, -11.754], [-8.332, 2.596, -11.717], [-4.419, -0.74, -11.027], [-5.918, -2.992, -11.13], [-7.624, 0.29, -11.553], [-5.504, 0.719, -11.418], [-8.743, -1.079, -11.395], [-3.946, 6.933, -11.248], [-2.342, 3.09, -11.215], [-6.411, 3.76, -10.774], [-0.202, 0.209, -10.782], [-7.911, 0.015, -8.841], [-6.021, -3.441, -8.646], [-4.031, -0.106, -8.613], [-3.988, 6.926, -8.708], [-2.052, 3.418, -8.704], [-6.053, 3.47, -8.412], [-0.023, -0.019, -8.404], [-8.043, -2.29, -7.86], [-1.935, 8.025, -7.838], [-3.989, 4.632, -7.795], [-3.98, -2.387, -7.753], [-6.008, 1.096, -7.766], [-2.06, 1.141, -7.768], [-8.051, 4.685, -7.74], [-8.027, -2.317, -5.325], [-2.007, 8.11, -5.325], [-6.02, 1.158, -5.325], [-8.027, 4.634, -5.325], [-2.007, 1.158, -5.325], [-4.013, 4.634, -5.325], [-4.013, -2.317, -5.325], [-6.02, -1.158, -4.506], [-8.027, 2.317, -4.506], [-4.013, 2.317, -4.506], [-6.02, 5.793, -4.506], [-8.027, -4.634, -4.506], [-2.007, 5.793, -4.506], [-2.007, -1.158, -4.506], [-6.02, -1.158, -2.048], [-8.027, 2.317, -2.048], [-4.013, 2.317, -2.048], [-6.02, 5.793, -2.048], [-8.027, -4.634, -2.048], [-2.007, 5.793, -2.048], [-2.007, -1.158, -2.048], [-4.013, 0.0, -1.229], [-6.02, 3.476, -1.229], [-2.007, 3.476, -1.229], [-4.013, 6.951, -1.229], [-6.02, -3.476, -1.229], [-8.027, 0.0, -1.229], [-2.007, 10.427, -1.229], [-4.013, 0.0, 1.229], [-6.02, 3.476, 1.229], [-2.007, 3.476, 1.229], [-4.013, 6.951, 1.229], [-6.02, -3.476, 1.229], [-8.027, 0.0, 1.229], [0.0, 0.0, 1.229], [-2.007, 1.158, 2.048], [-4.013, 4.634, 2.048], [-8.027, -2.317, 2.048], [-2.007, 8.11, 2.048], [-4.013, -2.317, 2.048], [-6.02, 1.158, 2.048], [-8.027, 4.634, 2.048], [-2.007, 1.158, 4.506], [-4.013, 4.634, 4.506], [-8.027, -2.317, 4.506], [-2.007, 8.11, 4.506], [-4.013, -2.317, 4.506], [-6.02, 1.158, 4.506], [-8.027, 4.634, 4.506], [-8.027, -4.634, 5.325], [-2.007, 5.793, 5.325], [-6.02, -1.158, 5.325], [-8.027, 2.317, 5.325], [-2.007, -1.158, 5.325], [-4.013, 2.317, 5.325], [-6.02, 5.793, 5.325], [-4.039, 2.343, 7.747], [-1.94, 5.816, 7.755], [-8.117, 2.287, 7.773], [-6.039, 5.807, 7.798], [-1.992, -1.119, 7.815], [-7.971, -4.673, 7.805], [-6.014, -1.168, 7.815], [-1.977, 3.474, 8.46], [-6.107, 3.447, 8.458], [-3.962, 6.938, 8.501], [-4.02, 0.06, 8.571], [-7.983, 0.002, 8.694], [-6.003, -3.474, 8.744], [-2.016, 10.421, 8.802], [-1.74, 3.399, 10.858], [-3.579, 6.875, 10.875], [-6.403, 3.379, 10.852], [-3.95, 0.297, 11.014], [-7.859, 0.001, 11.225], [-5.941, -3.524, 11.297], [-2.068, 10.388, 11.421], [-5.17, 4.552, 11.347], [-3.36, -1.33, 11.326], [-3.491, 4.708, 11.79], [-7.988, -2.331, 11.928], [-3.624, -2.96, 11.915], [-2.009, 1.318, 11.948], [-5.921, 1.302, 11.953], [-1.848, 8.02, 12.014], [-8.085, 4.628, 12.106], [-3.714, 4.617, 13.625], [-8.702, -2.542, 13.677], [-5.544, 2.019, 13.678], [-2.46, 1.832, 13.7], [-2.058, 7.164, 13.716], [-5.147, 7.329, 13.723], [-6.918, 4.833, 13.71], [-7.589, -5.297, 13.878], [-5.956, -2.878, 13.88], [-4.261, -0.488, 13.858], [-7.159, -0.19, 13.878], [-1.3, -0.734, 13.892], [-8.437, 2.462, 13.907], [-5.354, 3.865, 14.603], [-2.362, 3.63, 14.635], [-3.643, 6.314, 14.642], [-4.095, 1.154, 14.708], [-8.673, -0.879, 14.732], [-2.877, -1.43, 14.756], [-4.62, -3.859, 14.741], [-7.452, -3.593, 14.779], [-5.782, -1.186, 14.782], [-1.128, 0.927, 14.794], [-7.048, 1.464, 14.792], [-1.947, 8.74, 14.827], [-8.285, 4.132, 14.842], [-3.923, 2.942, 15.514], [-2.256, 5.325, 15.546], [-5.164, 5.527, 15.532], [-1.03, 2.682, 15.624], [-3.516, 7.941, 15.639], [-2.707, 0.243, 15.666], [-6.806, 3.181, 15.636], [-7.359, -1.881, 15.675], [-4.404, -2.202, 15.669], [-5.603, 0.515, 15.671], [-8.574, 0.761, 15.702], [-6.101, -4.571, 15.702], [-9.82, 3.445, 15.748], [-2.696, 0.228, 17.649], [-3.913, 2.932, 17.557], [-5.603, 0.502, 17.648], [-7.35, -1.885, 17.659], [-1.016, 2.67, 17.628], [-5.155, 5.545, 17.57], [-6.819, 3.18, 17.63], [-8.56, 0.757, 17.678], [-2.244, 5.318, 17.584], [-4.4, -2.2, 17.65], [-6.101, -4.565, 17.673], [-9.812, 3.441, 17.708], [-3.487, 7.947, 17.638], [-2.678, 0.218, 19.632], [-3.916, 2.902, 19.564], [-5.627, 0.486, 19.629], [-7.323, -1.904, 19.647], [-0.984, 2.641, 19.625], [-5.161, 5.581, 19.578], [-6.871, 3.166, 19.618], [-8.557, 0.767, 19.662], [-2.215, 5.322, 19.595], [-4.39, -2.184, 19.635], [-6.099, -4.58, 19.651], [-9.792, 3.436, 19.68], [-3.453, 7.984, 19.634], [-1.3, -0.755, 20.567], [-2.533, 1.925, 20.517], [-4.23, -0.489, 20.536], [-5.932, -2.89, 20.551], [-7.632, -5.291, 20.564], [-3.767, 4.598, 20.492], [-5.465, 2.189, 20.506], [-7.165, -0.216, 20.558], [-8.864, -2.617, 20.541], [-5.002, 7.265, 20.53], [-6.702, 4.864, 20.52], [-8.4, 2.457, 20.567], [-2.071, 7.001, 20.555], [-1.918, 8.689, 21.499], [-1.158, 0.95, 21.47], [-2.846, -1.476, 21.461], [-4.534, -3.878, 21.437], [-8.237, 4.156, 21.464], [-2.392, 3.622, 21.423], [-4.076, 1.216, 21.407], [-5.77, -1.198, 21.453], [-7.483, -3.594, 21.473], [-3.618, 6.275, 21.444], [-5.302, 3.884, 21.391], [-6.996, 1.482, 21.458], [-8.713, -0.929, 21.481], [-4.073, 1.176, 23.377], [-5.319, 3.895, 23.365], [-7.018, 1.467, 23.449], [-8.696, -0.904, 23.487], [-2.354, 3.649, 23.414], [-4.545, -3.88, 23.422], [-8.261, 4.143, 23.449], [-1.911, 8.68, 23.501], [-3.589, 6.303, 23.446], [-5.776, -1.224, 23.436], [-7.502, -3.592, 23.468], [-1.137, 0.957, 23.461], [-2.814, -1.495, 23.454]]}}, {"contact_face": "(0001)", "contact_strains_percent": [-5.3, -5.3], "area_angstrom2": 55.8, "formula": "Co27Ge60O58Pd18", "electron_barrier_eV": 0.7, "hole_barrier_eV": -0.05, "interface_energy_J_per_m2": -2.27, "rough_electron_barriers_at_the_semiconductors_upper_and_lower_faces_from_the_field_in_its_middle_eV": [0.87, 0.53], "k_mesh": [4, 4, 1], "largest_force_eV_per_angstrom": 0.063, "relaxation_settled": true, "thickest_mixed_layer_angstrom": 1.1, "contact_atoms": 103, "contact_atoms_over_3.6_angstrom_from_the_semiconductors": 62, "structure_from_the_learned_potential": {"lattice_angstrom": [[8.027, 0.0, 0.0], [-4.013, 6.951, 0.0], [3.954, -0.225, 40.838]], "species": ["O", "O", "O", "O", "O", "O", "O", "O", "O", "Co", "Co", "Co", "Co", "Co", "Co", "Co", "Co", "Co", "O", "O", "O", "O", "O", "O", "O", "O", "O", "Ge", "Ge", "Ge", "Ge", "O", "O", "Ge", "Ge", "Ge", "Ge", "Ge", "Ge", "Ge", "Ge", "Ge", "Ge", "Ge", "Ge", "Ge", "Ge", "Ge", "Ge", "Ge", "Ge", "Ge", "Ge", "Ge", "Ge", "Ge", "Ge", "Ge", "Ge", "Ge", "Ge", "Ge", "Ge", "Ge", "Ge", "Ge", "Ge", "Ge", "Ge", "Ge", "Ge", "Ge", "Ge", "Ge", "Ge", "Ge", "Ge", "Ge", "Ge", "Ge", "Ge", "Ge", "Ge", "Ge", "O", "Ge", "O", "Ge", "Ge", "Ge", "Ge", "O", "O", "O", "O", "O", "O", "O", "O", "O", "Co", "Co", "Co", "Co", "Co", "Co", "Co", "Co", "Co", "O", "O", "O", "O", "O", "O", "O", "O", "O", "Pd", "Pd", "Pd", "Pd", "Pd", "Pd", "Pd", "Pd", "Pd", "O", "O", "O", "O", "O", "O", "O", "O", "O", "Co", "Co", "Co", "Co", "Co", "Co", "Co", "Co", "Co", "O", "O", "O", "O", "O", "O", "O", "O", "O", "Pd", "Pd", "Pd", "Pd", "Pd", "Pd", "Pd", "Pd", "Pd"], "cartesian_positions_angstrom": [[5.996, 0.473, -14.883], [0.624, 5.044, -14.88], [3.344, 5.045, -14.876], [-2.028, 5.082, -14.844], [3.315, 0.454, -14.823], [-0.676, 2.757, -14.818], [0.658, 0.449, -14.82], [4.643, 2.755, -14.815], [1.986, 2.763, -14.763], [1.981, 5.842, -13.969], [-0.682, 5.843, -13.851], [4.654, 5.839, -13.845], [5.996, 3.514, -13.822], [7.318, 1.216, -13.812], [4.679, 1.216, -13.807], [0.636, 3.542, -13.785], [3.334, 3.545, -13.784], [1.985, 1.204, -13.767], [3.26, 6.583, -12.808], [6.001, 1.985, -12.783], [0.706, 6.591, -12.776], [1.984, 4.383, -12.766], [-2.022, 6.558, -12.749], [-0.748, 4.344, -12.718], [0.63, 1.98, -12.703], [3.34, 1.98, -12.694], [4.719, 4.338, -12.69], [2.026, 5.893, -11.452], [-1.999, 5.138, -11.387], [3.808, 2.164, -10.873], [0.17, 2.222, -10.874], [2.084, 2.826, -10.314], [0.241, 0.464, -10.312], [4.006, 0.041, -8.854], [-2.003, 3.455, -8.797], [0.018, 0.107, -8.53], [2.014, 3.392, -8.483], [4.062, 4.649, -7.846], [-0.047, 4.677, -7.862], [5.943, 1.185, -7.791], [2.096, 1.084, -7.689], [2.007, 1.158, -5.325], [0.0, 4.634, -5.325], [6.02, 1.158, -5.325], [4.013, 4.634, -5.325], [4.013, 2.317, -4.506], [2.007, 5.793, -4.506], [0.0, 2.317, -4.506], [-2.007, 5.793, -4.506], [4.013, 2.317, -2.048], [2.007, 5.793, -2.048], [0.0, 2.317, -2.048], [-2.007, 5.793, -2.048], [-2.007, 3.476, -1.229], [-4.013, 6.951, -1.229], [2.007, 3.476, -1.229], [0.0, 6.951, -1.229], [6.02, 3.476, 1.229], [4.013, 6.951, 1.229], [2.007, 3.476, 1.229], [0.0, 6.951, 1.229], [0.0, 4.634, 2.048], [2.007, 1.158, 2.048], [4.013, 4.634, 2.048], [6.02, 1.158, 2.048], [0.0, 4.634, 4.506], [2.007, 1.158, 4.506], [4.013, 4.634, 4.506], [6.02, 1.158, 4.506], [2.007, 5.793, 5.325], [4.013, 2.317, 5.325], [-2.007, 5.793, 5.325], [0.0, 2.317, 5.325], [1.914, 5.786, 7.749], [0.025, 2.302, 7.784], [4.061, 2.301, 7.804], [-2.023, 5.79, 7.831], [3.913, 6.916, 8.528], [2.058, 3.486, 8.579], [-1.951, 3.462, 8.654], [-0.035, 6.957, 8.753], [7.482, 0.284, 10.909], [2.502, 3.766, 10.979], [-1.733, 3.585, 11.126], [0.737, 1.494, 11.213], [0.048, 6.878, 11.294], [-2.571, 5.126, 11.479], [0.398, 4.477, 11.913], [2.338, 1.544, 11.95], [5.8, 1.48, 12.289], [3.898, 5.312, 12.317], [1.974, 1.744, 13.764], [0.573, 4.139, 13.764], [-0.851, 1.74, 13.811], [3.342, 4.177, 13.818], [4.682, 1.763, 13.846], [-3.461, 6.342, 13.848], [1.935, 6.424, 13.865], [-0.732, 6.403, 13.9], [-2.088, 4.078, 13.965], [0.582, 2.539, 14.826], [3.292, 2.554, 14.874], [1.939, 4.881, 14.882], [1.945, 0.214, 14.881], [-0.743, 4.87, 14.91], [7.264, 0.219, 14.91], [4.611, 0.215, 14.918], [5.953, 2.553, 14.974], [4.631, 4.857, 14.994], [1.927, 3.3, 15.845], [0.595, 1.022, 15.878], [3.254, 1.023, 15.894], [-0.698, 3.306, 15.92], [0.612, 5.626, 15.926], [3.253, 5.636, 15.948], [-2.055, 5.653, 15.959], [5.954, 0.987, 15.962], [4.591, 3.304, 15.97], [5.952, 0.992, 17.958], [3.267, 5.631, 17.95], [4.607, 3.309, 17.966], [3.27, 1.002, 17.924], [0.604, 5.629, 17.937], [1.935, 3.309, 17.9], [0.597, 1.003, 17.912], [-2.07, 5.636, 17.955], [-0.728, 3.308, 17.937], [5.943, 0.996, 19.953], [3.267, 5.628, 19.942], [4.608, 3.308, 19.953], [3.274, 0.996, 19.931], [0.596, 5.63, 19.935], [1.932, 3.313, 19.919], [0.589, 0.996, 19.926], [-2.083, 5.625, 19.943], [-0.747, 3.309, 19.939], [-0.745, 1.766, 20.966], [-3.423, 6.403, 20.954], [-2.082, 4.08, 20.964], [4.605, 1.765, 20.972], [1.929, 6.4, 20.966], [3.264, 4.082, 20.957], [1.93, 1.768, 20.946], [-0.743, 6.402, 20.954], [0.594, 4.082, 20.951], [0.597, 2.54, 21.979], [1.931, 0.224, 21.964], [-0.742, 4.858, 21.97], [5.945, 2.538, 22.0], [7.283, 0.222, 21.986], [4.605, 4.859, 21.971], [3.262, 2.538, 21.983], [4.604, 0.219, 21.988], [1.928, 4.854, 21.978], [4.61, 0.22, 23.992], [1.93, 4.854, 23.976], [3.27, 2.534, 23.989], [1.93, 0.228, 23.952], [-0.738, 4.844, 23.956], [0.59, 2.534, 23.987], [7.278, 0.222, 23.99], [4.599, 4.844, 23.955], [5.944, 2.535, 24.015]]}, "structure_relaxed_in_r2scan": {"lattice_angstrom": [[8.027, 0.0, 0.0], [-4.013, 6.951, 0.0], [3.941, -0.23, 40.799]], "species": ["O", "O", "O", "O", "O", "O", "O", "O", "O", "Co", "Co", "Co", "Co", "Co", "Co", "Co", "Co", "Co", "O", "O", "O", "O", "O", "O", "O", "O", "O", "Ge", "Ge", "Ge", "Ge", "O", "O", "Ge", "Ge", "Ge", "Ge", "Ge", "Ge", "Ge", "Ge", "Ge", "Ge", "Ge", "Ge", "Ge", "Ge", "Ge", "Ge", "Ge", "Ge", "Ge", "Ge", "Ge", "Ge", "Ge", "Ge", "Ge", "Ge", "Ge", "Ge", "Ge", "Ge", "Ge", "Ge", "Ge", "Ge", "Ge", "Ge", "Ge", "Ge", "Ge", "Ge", "Ge", "Ge", "Ge", "Ge", "Ge", "Ge", "Ge", "Ge", "Ge", "Ge", "Ge", "O", "Ge", "O", "Ge", "Ge", "Ge", "Ge", "O", "O", "O", "O", "O", "O", "O", "O", "O", "Co", "Co", "Co", "Co", "Co", "Co", "Co", "Co", "Co", "O", "O", "O", "O", "O", "O", "O", "O", "O", "Pd", "Pd", "Pd", "Pd", "Pd", "Pd", "Pd", "Pd", "Pd", "O", "O", "O", "O", "O", "O", "O", "O", "O", "Co", "Co", "Co", "Co", "Co", "Co", "Co", "Co", "Co", "O", "O", "O", "O", "O", "O", "O", "O", "O", "Pd", "Pd", "Pd", "Pd", "Pd", "Pd", "Pd", "Pd", "Pd"], "cartesian_positions_angstrom": [[6.042, 0.49, -14.832], [0.668, 5.058, -14.824], [3.391, 5.058, -14.817], [-1.981, 5.104, -14.787], [3.366, 0.469, -14.765], [-0.629, 2.774, -14.762], [0.706, 0.466, -14.766], [4.688, 2.772, -14.754], [2.036, 2.779, -14.7], [2.026, 5.86, -13.908], [-0.635, 5.861, -13.79], [4.7, 5.859, -13.787], [6.044, 3.536, -13.762], [7.363, 1.233, -13.759], [4.729, 1.232, -13.748], [0.681, 3.561, -13.725], [3.382, 3.563, -13.716], [2.035, 1.22, -13.706], [3.295, 6.593, -12.745], [6.049, 2.003, -12.734], [0.761, 6.601, -12.705], [2.031, 4.409, -12.699], [-1.975, 6.565, -12.679], [-0.706, 4.366, -12.656], [0.672, 1.992, -12.648], [3.404, 1.99, -12.619], [4.78, 4.369, -12.626], [2.079, 5.89, -11.378], [-1.942, 5.165, -11.301], [3.85, 2.096, -10.756], [0.231, 2.179, -10.796], [2.129, 2.798, -10.286], [0.304, 0.392, -10.304], [3.978, -0.019, -8.876], [-2.062, 3.401, -8.742], [0.023, 0.067, -8.516], [2.002, 3.363, -8.45], [4.035, 4.629, -7.84], [-0.076, 4.626, -7.882], [5.926, 1.117, -7.817], [2.091, 1.052, -7.688], [2.007, 1.158, -5.325], [0.0, 4.634, -5.325], [6.02, 1.158, -5.325], [4.013, 4.634, -5.325], [4.013, 2.317, -4.506], [2.007, 5.793, -4.506], [0.0, 2.317, -4.506], [-2.007, 5.793, -4.506], [4.013, 2.317, -2.048], [2.007, 5.793, -2.048], [0.0, 2.317, -2.048], [-2.007, 5.793, -2.048], [-2.007, 3.476, -1.229], [-4.013, 6.951, -1.229], [2.007, 3.476, -1.229], [0.0, 6.951, -1.229], [6.02, 3.476, 1.229], [4.013, 6.951, 1.229], [2.007, 3.476, 1.229], [0.0, 6.951, 1.229], [0.0, 4.634, 2.048], [2.007, 1.158, 2.048], [4.013, 4.634, 2.048], [6.02, 1.158, 2.048], [0.0, 4.634, 4.506], [2.007, 1.158, 4.506], [4.013, 4.634, 4.506], [6.02, 1.158, 4.506], [2.007, 5.793, 5.325], [4.013, 2.317, 5.325], [-2.007, 5.793, 5.325], [0.0, 2.317, 5.325], [1.866, 5.805, 7.75], [-0.012, 2.305, 7.788], [4.018, 2.318, 7.794], [-2.112, 5.807, 7.826], [3.825, 6.945, 8.606], [2.011, 3.503, 8.56], [-1.988, 3.476, 8.619], [-0.121, 6.969, 8.686], [7.276, 0.377, 11.008], [2.466, 3.767, 10.95], [-1.789, 3.606, 11.109], [0.489, 1.609, 11.292], [-0.292, 6.819, 11.209], [-2.609, 5.161, 11.405], [0.349, 4.468, 11.898], [2.141, 1.568, 11.875], [5.334, 1.522, 11.941], [3.853, 5.366, 12.214], [2.016, 1.737, 13.741], [0.63, 4.133, 13.749], [-0.704, 1.756, 13.863], [3.4, 4.184, 13.768], [4.771, 1.738, 13.776], [-3.389, 6.344, 13.819], [2.008, 6.405, 13.854], [-0.664, 6.391, 13.872], [-2.006, 4.075, 13.904], [0.653, 2.53, 14.824], [3.367, 2.546, 14.822], [2.012, 4.874, 14.855], [2.014, 0.203, 14.857], [-0.68, 4.862, 14.89], [7.345, 0.222, 14.878], [4.687, 0.205, 14.875], [6.041, 2.538, 14.9], [4.701, 4.848, 14.929], [2.025, 3.296, 15.828], [0.676, 1.013, 15.869], [3.332, 1.02, 15.853], [-0.642, 3.3, 15.902], [0.68, 5.623, 15.901], [3.327, 5.618, 15.912], [-1.996, 5.641, 15.927], [6.022, 0.984, 15.918], [4.662, 3.29, 15.904], [6.007, 0.989, 17.914], [3.319, 5.624, 17.91], [4.659, 3.304, 17.911], [3.326, 1.002, 17.886], [0.656, 5.628, 17.907], [1.994, 3.306, 17.872], [0.652, 1.004, 17.889], [-2.022, 5.634, 17.921], [-0.68, 3.307, 17.908], [5.987, 0.996, 19.93], [3.309, 5.63, 19.924], [4.65, 3.31, 19.925], [3.314, 0.996, 19.914], [0.637, 5.629, 19.923], [1.971, 3.313, 19.908], [0.632, 0.996, 19.915], [-2.041, 5.627, 19.926], [-0.704, 3.311, 19.925], [-0.704, 1.767, 20.954], [-3.381, 6.403, 20.944], [-2.042, 4.081, 20.951], [4.648, 1.767, 20.953], [1.972, 6.402, 20.953], [3.307, 4.083, 20.943], [1.972, 1.769, 20.938], [-0.701, 6.403, 20.943], [0.636, 4.083, 20.945], [0.638, 2.539, 21.977], [1.973, 0.224, 21.961], [-0.703, 4.859, 21.968], [5.985, 2.538, 21.989], [7.325, 0.222, 21.981], [4.645, 4.858, 21.966], [3.306, 2.539, 21.975], [4.646, 0.222, 21.98], [1.971, 4.854, 21.973], [4.646, 0.227, 24.0], [1.964, 4.865, 23.987], [3.305, 2.542, 23.996], [1.967, 0.235, 23.962], [-0.706, 4.85, 23.97], [0.625, 2.54, 24.001], [7.317, 0.227, 24.0], [4.631, 4.848, 23.966], [5.98, 2.543, 24.026]]}}], "notes_on_the_results": {"notes": ["at hole barriers under 0.02 eV the Fermi level is inside r²SCAN's own valence band, whose holes may hold the barrier up", "a negative interface energy may mean that the two crystals gain by reacting, or may come from where a free chemical potential was put in its range. The barrier is that of the arrangements found, and another search could give a different one", "the search could add or remove atoms at the chemical potentials given, as if from a reservoir, and the interface energy includes what that gained; had the two crystals been their only source, with pure elements left over, the same cells would give 0.49 J/m², or less if those elements reacted in turn"]}, "run_times": ["structure search with the learned potential PET-MAD, 3 runs (157 to 258 atoms): 843 to 1,678 s each on 16 vCPUs (AMD EPYC).", "r²SCAN relaxation in our DFT code (258 atoms): 684 s on 60 vCPUs (AMD EPYC).", "r²SCAN single point in our DFT code (258 atoms): 2,389 s on 60 vCPUs (Intel Xeon).", "r²SCAN relaxation in our DFT code (163 atoms): 381 s on 16 vCPUs (AMD EPYC).", "r²SCAN single point in our DFT code (163 atoms): 305 s on 16 vCPUs (AMD EPYC)."]}